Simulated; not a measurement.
{"formula": "Rb2U3O8(TeO3)2", "space_group": "P-1", "property": "Seebeck coefficient against doping and temperature", "of": {"carriers": "holes"}, "method": {"name": "Boltzmann equation at a constant relaxation time, on r²SCAN's bands with spin–orbit coupling", "program": "The DFT code and BoltzTraP2 26.3.1", "known_error": "In our only tests with gaps over 1 eV in r²SCAN, on three oxides and TiCoSb, whose gaps reach 2.2 eV, it fell short of all 14 measured coefficients, typically by a third."}, "notes": ["BoltzTraP2 interpolated the bands from 62 k-points that symmetry leaves distinct, and misses further points near the edges by about 1 meV.", "Each mass is that of one parabolic band with as many holes and the same conductivity or Seebeck coefficient.", "The values without an axis are for grains of all orientations side by side. In so low a symmetry the axes are the conductivity's principal ones, which are found anew at each doping and temperature.", "While one sign of carrier conducts, the coefficient depends on how the relaxation time changes with energy, and not on its length. The second set of values has scattering in proportion to the density of states, which in doped crystals missed measurements by more, nearly always falling short, and sometimes had the wrong sign.", "The highest power factor is sought among the dopings of 10¹⁷ to 10²¹ per cm³ that give the coefficient the carriers' own sign, and leave the Fermi level within 0.5 eV of the gap.", "Doping only moves the Fermi level in the static crystal's bands, which is crude at 10²¹ per cm³. Phonon drag and polarons are left out, and whether the crystal can be so doped or so heated isn't calculated.", "The remaining notes are on the crystal's structure and ground state.", "Where empty 5f levels set the gap, that in r²SCAN can be far narrower than a hybrid functional's, and we haven't tested it against measurement.", "With spin–orbit coupling a gap in r²SCAN is usually too narrow, so it needn't be nearer the real one than the gap without."], "structure": {"cell": {"a": 7.016, "b": 7.211, "c": 8.219, "alpha": 106.64, "beta": 101.5, "gamma": 98.88}, "sites": [["Rb", "2i", 0.2971, 0.6139, 0.1681], ["U", "1a", 0, 0, 0], ["U", "2i", 0.3971, 0.8287, 0.765], ["Te", "2i", 0.1594, 0.3197, 0.4814], ["O", "2i", 0.0354, 0.7928, 0.7356], ["O", "2i", 0.0374, 0.2162, 0.9277], ["O", "2i", 0.1948, 0.5859, 0.4888], ["O", "2i", 0.3193, 0.9903, 0.0261], ["O", "2i", 0.3613, 0.2605, 0.3714], ["O", "2i", 0.3821, 0.0316, 0.6783], ["O", "2i", 0.395, 0.6108, 0.8372]], "relaxed_in": "r²SCAN", "starting_structure": "a measured one from the Crystallography Open Database"}, "values": {"net_doping_per_cm3": [1e+18, 1e+19, 1e+20, 1e+21], "seebeck_coefficient_microvolt_per_K": {"300 K": [646, 448, 255, 84], "600 K": [710, 512, 314, 114], "900 K": [731, 532, 333, 128]}, "seebeck_coefficient_with_scattering_by_density_of_states_microvolt_per_K": {"300 K": [580, 383, 193, 54], "600 K": [672, 474, 278, 95], "900 K": [710, 512, 314, 117]}, "seebeck_coefficient_by_axis_microvolt_per_K": {"best conducting": {"300 K": [664, 466, 273, 103], "600 K": [726, 528, 329, 126], "900 K": [742, 544, 344, 137]}, "second": {"300 K": [630, 432, 237, 52], "600 K": [686, 488, 289, 86], "900 K": [709, 511, 311, 105]}, "third": {"300 K": [606, 408, 211, 12], "600 K": [658, 460, 260, 51], "900 K": [687, 489, 290, 84]}}, "conductivity_over_relaxation_time_1e18_per_ohm_m_s": {"300 K": [0.0071, 0.071, 0.69, 5.1], "600 K": [0.0049, 0.049, 0.48, 3.9], "900 K": [0.0037, 0.037, 0.36, 3.0]}, "conductivity_over_relaxation_time_by_axis_1e18_per_ohm_m_s": {"best conducting": {"300 K": [0.012, 0.12, 1.2, 11], "600 K": [0.0099, 0.099, 0.98, 8.6], "900 K": [0.0079, 0.079, 0.78, 6.8]}, "second": {"300 K": [0.0058, 0.058, 0.55, 3.4], "600 K": [0.0034, 0.034, 0.33, 2.3], "900 K": [0.0023, 0.023, 0.22, 1.6]}, "third": {"300 K": [0.0032, 0.031, 0.29, 1.2], "600 K": [0.0015, 0.015, 0.14, 0.78], "900 K": [0.00088, 0.0087, 0.084, 0.54]}}, "fermi_level_below_the_valence_band_top_eV": {"300 K": [-0.13, -0.07, -0.01, 0.08], "600 K": [-0.33, -0.21, -0.09, 0.06], "900 K": [-0.54, -0.36, -0.18, 0.03]}, "conductivity_mass_in_electron_masses": {"300 K": [4.0, 4.0, 4.1, 5.5], "600 K": [5.7, 5.7, 5.9, 7.3], "900 K": [7.7, 7.7, 7.8, 9.5]}, "seebeck_mass_in_electron_masses": {"300 K": [3.3, 3.3, 3.3, 3.0], "600 K": [2.7, 2.7, 2.6, 2.1], "900 K": [2.1, 2.1, 2.1, 1.6]}, "highest_power_factor_over_relaxation_time_1e10_W_per_m_K2_s": {"300 K": 5.5, "600 K": 6.7, "900 K": 6.1}, "doping_at_that_power_factor_per_cm3": {"300 K": 3e+20, "600 K": 4e+20, "900 K": 5e+20}, "seebeck_coefficient_at_that_power_factor_microvolt_per_K": {"300 K": 165, "600 K": 191, "900 K": 198}, "gap_of_these_bands_eV": 1.89}, "ground_state": {"method": "r²SCAN", "program": "dft", "energy_above_hull_meV_per_atom": 0, "magnetic_order": "none"}, "notes_on_the_results": {"notes": ["The bands have a gap of 1.89 eV, against a gap of 2.25 eV without spin–orbit coupling. r²SCAN puts empty f bands too low and filled ones too high, so these results would be unreliable if the narrow f bands of U lay near a band edge, which this calculation doesn't tell.", "Within 0.3 eV of their top, the valence bands have maxima at Γ (one valley)."]}, "run_times": {"this_property": ["r²SCAN+SOC single point with band energies, 2 runs (21 atoms, 36 k-points): 91 s (bands at 62 k-points) and 98 s (bands at 40 k-points) on 16 vCPUs (Intel Xeon).", "BoltzTraP2, band interpolation and Boltzmann transport (21 atoms, 17 bands, 62 irreducible k-points): 5 s on 4 vCPUs (Intel Xeon).", "BoltzTraP2, band interpolation and search for valleys (21 atoms, 17 bands, 62 irreducible k-points): 3 s on 4 vCPUs (Intel Xeon).", "Together these used 51 vCPU-minutes."]}}